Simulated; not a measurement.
{"formula": "Fr2HfTe3O12", "space_group": "R-3m", "property": "relaxed structure and formation energy", "method": {"name": "r²SCAN", "program": "our DFT code", "known_error": "On oxides and halides in our tests, it missed measured formation enthalpies by 0.07 eV per atom and volumes by 1% on average."}, "notes": ["A learned potential took the relaxation's first steps, and DFT finished it. No distortion of lower symmetry was looked for, except any that an order of spins or orbitals brings, so the crystal may be unstable against one.", "The values with spin–orbit coupling rest on a further run, with no atom moved. All the others leave it out. In our tests on six compounds, our DFT code and VASP differed by 0.01 eV per atom on average in the coupling's effect on the formation energy.", "The hull is built from a list of measured and predicted phases of these elements, in the same method. Most of those were relaxed by a learned potential and then loosely by DFT, which in a few left the potential's cell as it was.", "A label such as O1 counts that element's sites, in the structure's order.", "Our list of phases has no other structure of this formula, so none was compared.", "Nearly all the compounds of Fr from which the hull is built are copies of like elements' compounds, so a missing competing phase is likelier than usual.", "Francium has no stable isotope, so this crystal is radioactive.", "The gap in r²SCAN is typically 20 to 30% too narrow, by our tests."], "structure": {"cell": {"a": 7.273, "c": 18.223}, "sites": [["Fr", "6c", 0, 0, 0.3736], ["Hf", "3a", 0, 0, 0], ["Te", "9d", 0.5, 0, 0.5], ["O", "18h", 0.1299, 0.8701, 0.1882], ["O", "18h", 0.1324, 0.8676, 0.9333]], "relaxed_in": "r²SCAN", "before_relaxation": {"source": "a guess, made by putting other elements into another crystal's structure, with its cell estimated from like compounds, by learned potentials and a fit to DFT's volumes", "space_group": "R-3m", "cell": {"a": 7.356, "c": 18.352}, "sites": [["Fr", "6c", 0, 0, 0.3735], ["Hf", "3a", 0, 0, 0], ["Te", "9d", 0.5, 0, 0.5], ["O", "18h", 0.1309, 0.8691, 0.1886], ["O", "18h", 0.1328, 0.8672, 0.934]]}}, "values": {"formation_energy_eV_per_atom": -1.777, "energy_above_hull_meV_per_atom": 0, "band_gap_eV": 2.29, "gap_is_direct": false, "least_direct_gap_eV": 2.77, "density_g_per_cm3": 7.16, "volume_Å3_per_atom": 15.46, "magnetic_order": "none", "formation_energy_with_spin_orbit_eV_per_atom": -1.764, "band_gap_with_spin_orbit_eV": 2.29, "least_direct_gap_with_spin_orbit_eV": 2.76, "dimensions_of_bonding": 3, "is_polar": false, "nearest_neighbours_Å": {"Te–O": 1.87, "Hf–O": 2.06, "Fr–O": 3.19}, "neighbours": {"Fr": "18 O (6 at 3.19 to 3.20 and 12 at 3.69 to 3.75 Å)", "Hf": "6 O at 2.06 Å [HfO₆ octahedron]", "Te": "6 O (2 at 1.87 and 4 at 1.95 Å) [TeO₆ octahedron, angles 87 to 93°]", "O1": "2 Te at 1.95 Å (138° apart) and 1 Fr at 3.20 Å", "O2": "1 Te at 1.87 Å, 1 Hf at 2.06 Å (Te–O–Hf 139°) and 3 Fr (1 at 3.19 and 2 at 3.69 Å)"}, "lowest_mixture_of_other_formulas": [{"formula": "FrTe2O6", "space_group": "R-3m", "share_of_atoms": 0.667, "formation_energy_eV_per_atom": -1.271, "structure_is_by_analogy": true}, {"formula": "HfO2", "space_group": "P2_1/c", "share_of_atoms": 0.167, "formation_energy_eV_per_atom": -3.802, "structure_is_from": "the Materials Project"}, {"formula": "Fr2TeO4", "space_group": "Pnma", "share_of_atoms": 0.13, "formation_energy_eV_per_atom": -1.484, "structure_is_by_analogy": true}, {"formula": "O2", "space_group": "C2/m", "share_of_atoms": 0.037, "formation_energy_eV_per_atom": -0.028, "structure_is_from": "the Materials Project"}], "energy_above_that_mixture_meV_per_atom": -103}, "notes_on_the_results": {"notes": ["Through its 6 O, Hf shares corners with 6 Te. Through its 6 O, Te shares corners with 2 Hf and 4 Te (Te–O–Te 138°). That count leaves out Fr.", "The formation energy is relative to bcc Fr (a calculated form, as the solid has never been made), hcp Hf, trigonal Te and O₂ molecules.", "The relaxed crystal is itself among the listed phases, one built by analogy with a form of Cs₂HfTe₃O₁₂.", "No moments survive from a start with parallel spins.", "The band gap is indirect, from a point near k = (0.2, 0, 1.4) to Γ. The least direct gap lies at Γ. Here k is in the reciprocal axes of the conventional cell."]}, "run_times": {"relaxation_and_ground_state": ["The learned potential PET-MAD, first guess at the structure, which DFT may not use (18 atoms): 15 s on 4 vCPUs (Intel Xeon).", "Our DFT code, r²SCAN single point, 3 runs (18 atoms): from 11 s (3×3×3 k-mesh) to 45 s (50 k-points, spin-polarised) on 4 vCPUs (Intel Xeon), summing to 81 s.", "Our DFT code, r²SCAN relaxation (18 atoms, 50 k-points, 6 steps): 77 s on 4 vCPUs (Intel Xeon).", "Our DFT code, r²SCAN single point with band energies, 3 runs (18 atoms, 50 k-points): from 19 s (bands at 8 k-points) to 34 s (bands at 33 k-points) on 4 vCPUs (Intel Xeon), summing to 83 s.", "Our DFT code, r²SCAN+SOC single point with band energies (18 atoms, 3×3×3 k-mesh, bands at 9 k-points): 26 s on 16 vCPUs (AMD EPYC).", "Together these used 24 vCPU-minutes."]}}